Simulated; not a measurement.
{"formula": "SiC", "space_group": "R3m", "property": "point defect", "of": {"defect": "B on Si's site", "site": ["Si", "3a", 0, 0, 0.4445]}, "method": {"name": "DD-RSH-CAM supercell at one k-point, with the atoms held where r²SCAN left them after a search in PBEsol, and corrected for its size", "program": "VASP 6.6.1, with our DFT code for the band gap and the permittivities, and pydefect 0.10.1 for the correction", "known_error": "Four deep acceptors' levels were 0.4 to 1.2 eV deeper than measured."}, "notes": ["Charges from +1 to −1 were calculated, in a supercell of 162 atoms whose images lie 9.2 Å apart. There, at one mean-value k-point, away from Γ, VASP relaxed ten defect structures with PBEsol, and then, with r²SCAN, the best at each charge that the defect held. A relaxation stops, often at its first step in the second functional, once it is predicted to gain under 4 meV more in the first or 8 meV in the second, and that gain is counted. One that runs out of steps may have up to 50 meV left. The size correction (after Kumagai and Oba) uses a static permittivity of 9.8 to 10.3 by axis. Of three sites it is on the one that is lowest at a charge of −1, by 0.02 and 0.07 eV in PBEsol. Its other charges were started only there, and on another site its levels may differ. Of the nine sites that Si has, only three were calculated.", "The exact exchange is cut off at 7.4 Å, the radius of a sphere of the supercell's volume, but the nearest images lie only 9.2 Å apart. A bond's or an ion's electrons spread over an Å or two, so they partly exchange with their own copies, which lowers the valence band, and can put a level in DD-RSH-CAM too high in the gap by perhaps 0.2 eV.", "The remaining notes are on the crystal's structure and ground state.", "The gap in r²SCAN is typically 20 to 30% too narrow, by our tests."], "caution": "Some of these results are doubtful; see the notes after them.", "values": {"stable_charges": null, "transition_levels": null}, "structure": {"cell": {"a": 3.078, "c": 68.004}, "sites": [["Si", "3a", 0, 0, 0], ["Si", "3a", 0, 0, 0.0741], ["Si", "3a", 0, 0, 0.1482], ["Si", "3a", 0, 0, 0.2223], ["Si", "3a", 0, 0, 0.2963], ["Si", "3a", 0, 0, 0.4445], ["Si", "3a", 0, 0, 0.5926], ["Si", "3a", 0, 0, 0.7037], ["Si", "3a", 0, 0, 0.8519], ["C", "3a", 0, 0, 0.0278], ["C", "3a", 0, 0, 0.1019], ["C", "3a", 0, 0, 0.1759], ["C", "3a", 0, 0, 0.25], ["C", "3a", 0, 0, 0.3241], ["C", "3a", 0, 0, 0.4723], ["C", "3a", 0, 0, 0.6205], ["C", "3a", 0, 0, 0.7316], ["C", "3a", 0, 0, 0.8797]], "relaxed_in": "r²SCAN", "starting_structure": "a measured one from the Crystallography Open Database"}, "ground_state": {"method": "r²SCAN", "program": "our DFT code", "energy_above_hull_meV_per_atom": 0, "magnetic_order": "none"}, "notes_on_the_results": {"notes": ["VASP then ran DD-RSH-CAM on three of the defect's structures and on the perfect cell, with the atoms held. Those are the states that were stable in r²SCAN or might become so, and the hybrid hasn't tested any other charge. The valence-band top is the perfect cell's highest level, moved by r²SCAN's step from its k-point to the true top, and the gap of 3.1 eV is DD-RSH-CAM's by our DFT code. DD-RSH-CAM's share of exact exchange falls from 100% at short range to 15% at long range, which is the inverse of the crystal's electronic permittivity, and is half way between at 0.3 Å.", "Its levels in DD-RSH-CAM aren't settled, since the exact exchange reaches too far for a supercell of this shape.", "Counting from the valence-band top, the study from r²SCAN's energies, in HSE06's gap of 2.9 eV, has (0/−1) at 0.55 eV. That puts (0/−1) 2.37 eV below HSE06's conduction-band bottom. That study's energy at a charge of 0 isn't plain r²SCAN's, whose self-interaction tends to spread a carrier. The trapped hole's energy is taken from its orbital, as calculated in the same structure without that carrier.", "These further numbers aren't settled. By DD-RSH-CAM's own states, at 0 and −1, (0/−1) lies 0.70 eV above the valence-band top."]}, "run_times": {"this_property": ["Our DFT code, r²SCAN DFPT permittivity and Born charges with their ground state (18 atoms, 64 k-points, further k-points of its own for the field's response): 14 s on 16 vCPUs (AMD EPYC).", "Our DFT code, RPA@r²SCAN dielectric matrix at one q-point with its ground state (18 atoms, 16 k-points, 776 empty bands, 150 eV screening cutoff): 15 s on 16 vCPUs (AMD EPYC).", "Our DFT code, DD-RSH-CAM single point (18 atoms, 64 k-points): 27 s on 16 vCPUs (Intel Xeon 6975P-C).", "Our DFT code, DD-RSH-CAM's screened stand-in single point with band energies (18 atoms, 64 k-points, bands at 2 k-points): 57 s on 16 vCPUs (Intel Xeon).", "Our DFT code, r²SCAN single point (18 atoms, 64 k-points): 4 s on 4 vCPUs (Intel Xeon 6975P-C).", "Our DFT code, HSE06 single point with band energies (18 atoms, 64 k-points, bands at 2 k-points): 58 s on 16 vCPUs (Intel Xeon).", "Our DFT code, r²SCAN single point with band energies (18 atoms, 100 k-points, bands at 4 k-points): 8 s on 4 vCPUs (AMD EPYC).", "Our DFT code, r²SCAN DFPT Γ-point phonons, permittivity and Born charges with their ground state (18 atoms, 64 k-points, further k-points of its own for the field's response): 91 s on 4 vCPUs (Intel Xeon 6975P-C).", "pydefect, finite-size charge corrections, 14 runs: 2 to 7 s each on 4 vCPUs, summing to 47 s.", "Its runs, timed or not, include those on the perfect crystal, and the semilocal search for the defect's structures."]}}